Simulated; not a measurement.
{"formula": "LiScSeS", "space_group": "R3m", "property": "relaxed structure and formation energy", "method": {"name": "r²SCAN", "program": "dft", "known_error": "On compounds other than oxides and halides in our tests, it missed measured formation enthalpies by 0.06 eV per atom and volumes by 1.6% on average. Its competing phases and elements may have used any of our builds. Put on one zero, their energies agreed within 0.13 meV per atom in nine of ten, but about one magnetic run in fifty ended in another state."}, "notes": ["A learned potential took the relaxation's first steps, and DFT finished it. No distortion of lower symmetry was looked for, except any that an order of spins or orbitals brings, so the crystal may be unstable against one.", "The hull is built from a list of measured and predicted phases of these elements, in the same method. Most of those were relaxed by a learned potential and then loosely by DFT, which in a few left the potential's cell as it was.", "In our tests the cohesive energies of 22 transition metals missed by 0.4 eV per atom on average, and a compound carries its elements' errors in proportion.", "Our list of phases has no other structure of this formula, so none was compared.", "The gap in r²SCAN is typically 20 to 30% too narrow, by our tests."], "values": {"formation_energy_eV_per_atom": -1.92, "energy_above_hull_meV_per_atom": 7, "cohesive_energy_eV_per_atom": 4.69, "band_gap_eV": 1.55, "gap_is_direct": false, "least_direct_gap_eV": 2.4, "density_g_per_cm3": 3.51, "volume_Å3_per_atom": 19.24, "magnetic_order": "none", "dimensions_of_bonding": 3, "is_polar": true, "nearest_neighbours_Å": {"Sc–S": 2.6, "Li–S": 2.68, "Sc–Se": 2.69}, "neighbours": {"Li": "3 S at 2.68 Å and 3 Se at 2.75 Å [LiS₃Se₃ octahedron]", "Sc": "3 S at 2.60 Å and 3 Se at 2.69 Å [ScS₃Se₃ octahedron]", "Se": "3 Sc at 2.69 Å and 3 Li at 2.75 Å", "S": "3 Sc at 2.60 Å and 3 Li at 2.68 Å"}, "shortest_distances_of_other_pairs_Å": {"Li–Sc": 3.69, "Li–Li": 3.77, "Sc–Sc": 3.77}, "lowest_mixture_of_other_formulas": [{"formula": "LiScS2", "space_group": "R-3m", "share_of_atoms": 0.5, "formation_energy_eV_per_atom": -2.023, "structure_is_from": "the Materials Project"}, {"formula": "LiScSe2", "space_group": "R-3m", "share_of_atoms": 0.5, "formation_energy_eV_per_atom": -1.831, "structure_is_by_analogy": true}], "energy_above_that_mixture_meV_per_atom": 7}, "structure": {"cell": {"a": 3.773, "c": 18.729}, "sites": [["Li", "3a", 0, 0, 0], ["Sc", "3a", 0, 0, 0.4923], ["Se", "3a", 0, 0, 0.2435], ["S", "3a", 0, 0, 0.7499]], "relaxed_in": "r²SCAN", "before_relaxation": {"source": "a calculated one from the Open Quantum Materials Database", "space_group": "R3m", "cell": {"a": 3.766, "c": 18.652}, "sites": [["Li", "3a", 0, 0, 0], ["Sc", "3a", 0, 0, 0.4927], ["Se", "3a", 0, 0, 0.2454], ["S", "3a", 0, 0, 0.7499]]}}, "notes_on_the_results": {"notes": ["Through its 3 Se and 3 S, Li shares edges with 6 Li and 6 Sc, and corners with 6 Sc. Through its 3 Se and 3 S, Sc shares edges with 6 Li and 6 Sc, and corners with 6 Li.", "The formation energy is relative to bcc Li, hcp Sc (ferromagnetic in r²SCAN, unlike the real metal; the moments lower that metal by about 40 meV per Sc atom), trigonal Se and orthorhombic S₈.", "No moments survive from a start with parallel spins.", "The band gap is indirect, from Γ to the zone-boundary point k = (0, 0.5, 1). The least direct gap lies at Γ. Here k is in the reciprocal axes of the conventional cell."]}, "run_times": {"relaxation_and_ground_state": ["The learned potential PET-MAD, first guess at the structure, which DFT may not use (4 atoms): 7 s on 4 vCPUs (Intel Xeon).", "r²SCAN single point, 2 runs (4 atoms): 3 s (108 k-points, spin-polarised) and 8 s (500 k-points) on 4 vCPUs.", "r²SCAN relaxation (4 atoms, 108 k-points, 6 steps): 4 s on 4 vCPUs (AMD EPYC).", "r²SCAN single point with band energies, 2 runs (4 atoms, 108 k-points): 5 s (bands at 8 k-points) and 8 s (bands at 98 k-points) on 4 vCPUs (Intel Xeon).", "Together these used 2.3 vCPU-minutes."]}}